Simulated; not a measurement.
{"series": "The ions of Mo(EtCp)ₙH2, in the gas", "what_changes": "the number of EtCp ligands, n", "about": "These values are gathered from the members' own records, and the series may have further members that aren't given here. A pair of members is compared in the methods that have both. The methods disagree on it if two put it in opposite orders, each by more than any stated margin, and it's otherwise too close to tell if one is within that margin. Signs are counted likewise. A percentage is null where the mean size is within the margin. Agreement between methods doesn't show that they're right.", "quantities": [{"quantity": "the vertical ionisation energy, in eV", "methods_and_checks": ["Single points in PySCF, in a triple-zeta basis with diffuse functions (quadruple zeta for CCSD(T)), on ωB97X-D3(BJ) structures, with a shared spin–orbit shift and, unless the value is vertical, zero-point energy. A member may never have been made. The check that follows covers only the members that are marked as within it. On 24 measured vertical ionisation energies of transition metals' compounds (d⁰ and d¹⁰ halides and oxides, metallocenes and two carbonyls), ωB97M-V is off by a mean of 0.22 eV (2.3%), which passes the limit of 5% that was set beforehand, as do its trends."], "members": [{"member": "MoH2", "ωB97M-V": 8.18, "PBE0-D3(BJ)": 8.33, "r²SCAN-D4": 8.42, "B2GP-PLYP-D3(BJ)": 8.24, "CCSD(T)": 8.27}, {"member": "Mo(EtCp)H2", "ωB97M-V": 7.59, "PBE0-D3(BJ)": 7.56, "r²SCAN-D4": 7.52, "B2GP-PLYP-D3(BJ)": 7.51, "CCSD(T)": 7.6}, {"member": "Mo(EtCp)2H2", "ωB97M-V": 6.13, "PBE0-D3(BJ)": 6.07, "r²SCAN-D4": 6.08, "B2GP-PLYP-D3(BJ)": 6.19}], "agreement": {"margin": 0.05, "all methods": {"on_each_member's_sign": {"agree": 3, "disagree": 0}, "on_each_pair's_order": {"agree": 3, "disagree": 0}}, "PBE0-D3(BJ) against ωB97M-V": {"on_each_member's_sign": {"agree": 3, "disagree": 0}, "on_each_pair's_order": {"agree": 3, "disagree": 0}, "mean_difference": 0.02, "mean_absolute_difference_as_percent_of_the_mean_size": 1.1, "mean_absolute_difference_in_changes_between_members_as_percent_of_their_mean_size": 10.2}, "r²SCAN-D4 against ωB97M-V": {"on_each_member's_sign": {"agree": 3, "disagree": 0}, "on_each_pair's_order": {"agree": 3, "disagree": 0}, "mean_difference": 0.04, "mean_absolute_difference_as_percent_of_the_mean_size": 1.6, "mean_absolute_difference_in_changes_between_members_as_percent_of_their_mean_size": 15.1}, "B2GP-PLYP-D3(BJ) against ωB97M-V": {"on_each_member's_sign": {"agree": 3, "disagree": 0}, "on_each_pair's_order": {"agree": 3, "disagree": 0}, "mean_difference": 0.0133, "mean_absolute_difference_as_percent_of_the_mean_size": 0.9, "mean_absolute_difference_in_changes_between_members_as_percent_of_their_mean_size": 6.8}, "CCSD(T) against ωB97M-V": {"on_each_member's_sign": {"agree": 2, "disagree": 0}, "on_each_pair's_order": {"agree": 1, "disagree": 0}, "mean_difference": 0.05, "mean_absolute_difference_as_percent_of_the_mean_size": 0.6, "mean_absolute_difference_in_changes_between_members_as_percent_of_their_mean_size": 13.6}}}, {"quantity": "the adiabatic ionisation energy, in eV", "methods_and_checks": ["Single points in PySCF, in a triple-zeta basis with diffuse functions (quadruple zeta for CCSD(T)), on ωB97X-D3(BJ) structures, with a shared spin–orbit shift and, unless the value is vertical, zero-point energy. A member may never have been made. Each ion has the lowest form that any start reached. Other isomers weren't searched for, and may lie lower. The check that follows covers only the members that are marked as within it. On 23 measured adiabatic ionisation energies of transition metals' compounds (small oxides, carbonyls, Cp compounds and three monofluorides), ωB97M-V is off by a mean of 0.22 eV (2.9%), which passes the limit of 5% that was set beforehand, as do its trends."], "members": [{"member": "MoH2", "note": "MoH2⁺ has 1 new H–H contact at a bonding distance (0.77 Å). So this value isn't comparable with an intact ion's.", "ωB97M-V": 7.0, "PBE0-D3(BJ)": 7.12, "r²SCAN-D4": 7.32, "B2GP-PLYP-D3(BJ)": 6.96, "CCSD(T)": 7.01}, {"member": "Mo(EtCp)H2", "note": "Mo(EtCp)H2⁺ has 1 new H–H contact at a bonding distance (0.91 Å). So this value isn't comparable with an intact ion's. ", "ωB97M-V": 6.38, "PBE0-D3(BJ)": 6.38, "r²SCAN-D4": 6.46, "B2GP-PLYP-D3(BJ)": 6.34, "CCSD(T)": 6.43}, {"member": "Mo(EtCp)2H2", "ωB97M-V": 5.95, "PBE0-D3(BJ)": 5.87, "r²SCAN-D4": 5.89, "B2GP-PLYP-D3(BJ)": 6.01}], "agreement": {"margin": 0.05, "all methods": {"on_each_member's_sign": {"agree": 3, "disagree": 0}, "on_each_pair's_order": {"agree": 3, "disagree": 0}}, "PBE0-D3(BJ) against ωB97M-V": {"on_each_member's_sign": {"agree": 3, "disagree": 0}, "on_each_pair's_order": {"agree": 3, "disagree": 0}, "mean_difference": 0.0133, "mean_absolute_difference_as_percent_of_the_mean_size": 1.0, "mean_absolute_difference_in_changes_between_members_as_percent_of_their_mean_size": 19.0}, "r²SCAN-D4 against ωB97M-V": {"on_each_member's_sign": {"agree": 3, "disagree": 0}, "on_each_pair's_order": {"agree": 3, "disagree": 0}, "mean_difference": 0.113, "mean_absolute_difference_as_percent_of_the_mean_size": 2.4, "mean_absolute_difference_in_changes_between_members_as_percent_of_their_mean_size": 36.2}, "B2GP-PLYP-D3(BJ) against ωB97M-V": {"on_each_member's_sign": {"agree": 3, "disagree": 0}, "on_each_pair's_order": {"agree": 3, "disagree": 0}, "mean_difference": -0.00667, "mean_absolute_difference_as_percent_of_the_mean_size": 0.7, "mean_absolute_difference_in_changes_between_members_as_percent_of_their_mean_size": 9.5}, "CCSD(T) against ωB97M-V": {"on_each_member's_sign": {"agree": 2, "disagree": 0}, "on_each_pair's_order": {"agree": 1, "disagree": 0}, "mean_difference": 0.03, "mean_absolute_difference_as_percent_of_the_mean_size": 0.4, "mean_absolute_difference_in_changes_between_members_as_percent_of_their_mean_size": 6.5}}}, {"quantity": "the adiabatic electron affinity, in eV", "methods_and_checks": ["Single points in PySCF, in a triple-zeta basis with diffuse functions (quadruple zeta for CCSD(T)), on ωB97X-D3(BJ) structures, with a shared spin–orbit shift and, unless the value is vertical, zero-point energy. A member may never have been made. Each ion has the lowest form that any start reached. Other isomers weren't searched for, and may lie lower. The check that follows covers only the members that are marked as within it. On 36 measured adiabatic electron affinities of transition metals' compounds (mostly oxides and carbonyls, with only two halides), ωB97M-V is off by a mean of 0.20 eV (9.8%), which passes the limit of 12% that was set beforehand, as do its trends."], "members": [{"member": "MoH2", "ωB97M-V": 1.02, "PBE0-D3(BJ)": 0.99, "r²SCAN-D4": 0.97, "B2GP-PLYP-D3(BJ)": 0.93, "CCSD(T)": 1.07}, {"member": "Mo(EtCp)H2", "note": "The triplet of Mo(EtCp)H2⁻ lies too close to its quintet to be sure of its spin.", "ωB97M-V": 1.07, "PBE0-D3(BJ)": 1.01, "r²SCAN-D4": 1.07, "B2GP-PLYP-D3(BJ)": 0.99, "CCSD(T)": 1.11}, {"member": "Mo(EtCp)2H2", "note": "In ωB97M-V the anion lies above the neutral and a free electron, so it's at best metastable.", "ωB97M-V": -0.5, "PBE0-D3(BJ)": -0.57, "r²SCAN-D4": -0.4, "B2GP-PLYP-D3(BJ)": -0.72}], "agreement": {"margin": 0.05, "all methods": {"on_each_member's_sign": {"agree": 3, "disagree": 0}, "on_each_pair's_order": {"agree": 2, "disagree": 0, "too_close_to_tell": 1}}, "PBE0-D3(BJ) against ωB97M-V": {"on_each_member's_sign": {"agree": 3, "disagree": 0}, "on_each_pair's_order": {"agree": 2, "disagree": 0, "too_close_to_tell": 1}, "mean_difference": -0.0533, "mean_absolute_difference_as_percent_of_the_mean_size": 6.2, "mean_absolute_difference_in_changes_between_members_as_percent_of_their_mean_size": 2.5}, "r²SCAN-D4 against ωB97M-V": {"on_each_member's_sign": {"agree": 3, "disagree": 0}, "on_each_pair's_order": {"agree": 2, "disagree": 0, "too_close_to_tell": 1}, "mean_difference": 0.0167, "mean_absolute_difference_as_percent_of_the_mean_size": 5.8, "mean_absolute_difference_in_changes_between_members_as_percent_of_their_mean_size": 9.6}, "B2GP-PLYP-D3(BJ) against ωB97M-V": {"on_each_member's_sign": {"agree": 3, "disagree": 0}, "on_each_pair's_order": {"agree": 2, "disagree": 0, "too_close_to_tell": 1}, "mean_difference": -0.13, "mean_absolute_difference_as_percent_of_the_mean_size": 15.1, "mean_absolute_difference_in_changes_between_members_as_percent_of_their_mean_size": 8.9}, "CCSD(T) against ωB97M-V": {"on_each_member's_sign": {"agree": 2, "disagree": 0}, "on_each_pair's_order": {"agree": 0, "disagree": 0, "too_close_to_tell": 1}, "mean_difference": 0.045, "mean_absolute_difference_as_percent_of_the_mean_size": 4.3, "mean_absolute_difference_in_changes_between_members_as_percent_of_their_mean_size": 20.0}}}, {"quantity": "the peak of the total cross section for ionisation by electrons, in Å²", "methods_and_checks": ["The binary-encounter-Bethe (BEB) model, on PySCF's Hartree–Fock orbitals with its threshold moved to DFT's ionisation energy, or on G₀W₀'s levels from ωB97X-D3(BJ). Both have core potentials beyond Ne. On 1 measured peak cross section of a transition metal's compound, BEB on Hartree–Fock's levels is off by 0.30 Å² (2.0%), but that is too few to judge."], "members": [{"member": "MoH2", "BEB on Hartree–Fock's levels": 6.77, "BEB on G₀W₀'s levels": 7.75}, {"member": "Mo(EtCp)H2", "BEB on Hartree–Fock's levels": 21.3, "BEB on G₀W₀'s levels": 24.6}, {"member": "Mo(EtCp)2H2", "BEB on Hartree–Fock's levels": 38.9, "BEB on G₀W₀'s levels": 44.8}], "agreement": {"BEB on G₀W₀'s levels against BEB on Hartree–Fock's levels": {"on_each_member's_sign": {"agree": 3, "disagree": 0}, "on_each_pair's_order": {"agree": 3, "disagree": 0}, "mean_difference": 3.39, "mean_absolute_difference_as_percent_of_the_mean_size": 15.2, "mean_absolute_difference_in_changes_between_members_as_percent_of_their_mean_size": 15.3}}}, {"quantity": "the mean static electronic polarisability, in Å³", "methods_and_checks": ["ωB97M-V without its VV10 term, in PySCF, with all electrons in x2c-TZVPPall and diffuse functions. The polarisability is the electronic part alone, from the dipole in small static fields. The check that follows covers only the members that are marked as within it. On 16 measured polarisabilities (of hydrides, halides, three metallocenes and OsO4), ωB97M-V is off by a mean of 0.31 Å³ (3.6%), which passes the limit of 6% that was set beforehand, as do its trends."], "members": [{"member": "MoH2", "ωB97M-V": 8.4}, {"member": "Mo(EtCp)H2", "ωB97M-V": 18.1}, {"member": "Mo(EtCp)2H2", "ωB97M-V": 27.9}]}]}